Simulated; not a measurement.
{"formula": "NaLiSi2O5·2H2O", "space_group": "C2/c", "property": "Seebeck coefficient against doping and temperature", "of": {"carriers": "holes"}, "method": {"name": "Boltzmann equation at a constant relaxation time, on HSE06's bands with spin–orbit coupling, as our own script fitted them to its levels and r²SCAN's", "program": "The DFT code and BoltzTraP2 26.3.1", "known_error": "In our only tests with gaps over 1 eV in r²SCAN, on three oxides and TiCoSb, whose gaps reach 2.2 eV, it fell short of all 14 measured coefficients, typically by a third."}, "notes": ["BoltzTraP2 interpolated the bands from 136 k-points that symmetry leaves distinct, and misses further points near the edges by about 1 meV.", "Each mass is that of one parabolic band with as many holes and the same conductivity or Seebeck coefficient.", "The values without an axis are for grains of all orientations side by side. In so low a symmetry the axes are the conductivity's principal ones, which are found anew at each doping and temperature.", "While one sign of carrier conducts, the coefficient depends on how the relaxation time changes with energy, and not on its length. The second set of values has scattering in proportion to the density of states, which in doped crystals missed measurements by more, nearly always falling short, and sometimes had the wrong sign.", "Doping only moves the Fermi level in the static crystal's bands, which is crude at 10²¹ per cm³. Phonon drag and polarons are left out, and whether the crystal can be so doped or so heated isn't calculated.", "The remaining notes are on the crystal's structure and ground state.", "The gap in r²SCAN is typically 20 to 30% too narrow, by our tests."], "caution": "Some of these results are doubtful; see the notes after them.", "values": {"net_doping_per_cm3": [1e+18, 1e+19, 1e+20, 1e+21], "seebeck_coefficient_microvolt_per_K": {"300 K": [728, 530, 336, 164], "600 K": [800, 601, 403, 205], "900 K": [823, 625, 426, 226]}, "seebeck_coefficient_with_scattering_by_density_of_states_microvolt_per_K": {"300 K": [629, 431, 240, 98], "600 K": [746, 547, 351, 166], "900 K": [791, 593, 395, 200]}, "seebeck_coefficient_by_axis_microvolt_per_K": {"best conducting": {"300 K": [736, 539, 345, 171], "600 K": [801, 603, 405, 205], "900 K": [820, 622, 423, 222]}, "second": {"300 K": [709, 511, 318, 152], "600 K": [793, 595, 397, 202], "900 K": [821, 622, 424, 224]}, "third": {"300 K": [722, 524, 329, 152], "600 K": [805, 606, 408, 215], "900 K": [847, 649, 450, 254]}}, "conductivity_over_relaxation_time_1e18_per_ohm_m_s": {"300 K": [0.0064, 0.064, 0.63, 5.8], "600 K": [0.0048, 0.048, 0.47, 4.4], "900 K": [0.0036, 0.036, 0.35, 3.3]}, "conductivity_over_relaxation_time_by_axis_1e18_per_ohm_m_s": {"best conducting": {"300 K": [0.012, 0.12, 1.2, 11], "600 K": [0.0094, 0.094, 0.93, 8.8], "900 K": [0.007, 0.07, 0.69, 6.5]}, "second": {"300 K": [0.0052, 0.052, 0.5, 4.2], "600 K": [0.0035, 0.035, 0.35, 3.2], "900 K": [0.0026, 0.026, 0.25, 2.4]}, "third": {"300 K": [0.002, 0.02, 0.2, 1.7], "600 K": [0.0015, 0.015, 0.14, 1.3], "900 K": [0.0012, 0.012, 0.12, 1.1]}}, "fermi_level_below_the_valence_band_top_eV": {"300 K": [-0.15, -0.09, -0.03, 0.05], "600 K": [-0.37, -0.25, -0.13, 0.0], "900 K": [-0.6, -0.42, -0.24, -0.06]}, "conductivity_mass_in_electron_masses": {"300 K": [4.4, 4.4, 4.5, 4.9], "600 K": [5.9, 5.9, 5.9, 6.3], "900 K": [7.9, 7.9, 8.0, 8.5]}, "seebeck_mass_in_electron_masses": {"300 K": [6.1, 6.1, 6.3, 7.0], "600 K": [5.4, 5.4, 5.3, 5.0], "900 K": [4.3, 4.3, 4.3, 4.0]}, "highest_power_factor_over_relaxation_time_1e10_W_per_m_K2_s": {"300 K": 16, "600 K": 19, "900 K": 17}, "doping_at_that_power_factor_per_cm3": {"300 K": 1e+21, "600 K": 1e+21, "900 K": 1e+21}, "seebeck_coefficient_at_that_power_factor_microvolt_per_K": {"300 K": 164, "600 K": 205, "900 K": 226}, "gap_of_these_bands_eV": 6.89}, "structure": {"cell": {"a": 14.35, "b": 8.283, "c": 5.031, "beta": 97.24}, "sites": [["Na", "4e", 0, 0.6416, 0.25], ["Li", "4e", 0, 0.0079, 0.25], ["H", "8f", 0.0847, 0.3051, 0.2692], ["H", "8f", 0.1566, 0.3967, 0.4733], ["Si", "8f", 0.1862, 0.0977, 0.0606], ["O", "4c", 0.25, 0.25, 0], ["O", "8f", 0.0761, 0.1299, 0.0131], ["O", "8f", 0.0905, 0.3916, 0.4021], ["O", "8f", 0.2199, 0.0498, 0.3754]], "relaxed_in": "r²SCAN", "starting_structure": "a measured one from the Crystallography Open Database"}, "ground_state": {"method": "r²SCAN", "program": "dft", "energy_above_hull_meV_per_atom": 0, "magnetic_order": "none"}, "notes_on_the_results": {"notes": ["The bands are r²SCAN's, corrected by a fit to HSE06's own levels at 36 k-points. Near the edges the fit misses a point that is left out of it by about 2 meV, on average.", "The bands have a gap of 6.89 eV, against a gap of 5.73 eV in r²SCAN with spin–orbit coupling.", "Within 0.3 eV of their top, the valence bands have maxima at Γ (one valley) and at Γ (one valley, 0.07 eV lower).", "The highest power factor is sought among the dopings of 10¹⁷ to 10²¹ per cm³ that give the coefficient the carriers' own sign, and leave the Fermi level within 0.5 eV of the gap. At 300, 600 and 900 K it is still rising at one of those limits."]}, "run_times": {"this_property": ["r²SCAN+SOC single point with band energies, 4 runs (30 atoms, 36 k-points): from 12 s (bands at 6 k-points) to 51 s (bands at 96 k-points) on 16 vCPUs (AMD EPYC), summing to 1.7 min.", "Gaussian-process model of a hybrid's correction to the bands, 3 runs: 1 to 2 s each on 4 vCPUs, summing to 4 s.", "HSE06+SOC single point with band energies, 2 runs (30 atoms, 12 k-points, light settings): 1.7 min (bands at 12 k-points) and 1.9 min (bands at 18 k-points) on 16 vCPUs (AMD EPYC).", "BoltzTraP2, band interpolation and Boltzmann transport (30 atoms, 15 bands, 136 irreducible k-points): 7 s on 4 vCPUs (AMD EPYC).", "BoltzTraP2, band interpolation and search for valleys (30 atoms, 15 bands, 136 irreducible k-points): 3 s on 4 vCPUs (AMD EPYC).", "Together these used 87 vCPU-minutes."]}}